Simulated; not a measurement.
{"material": "amorphous Zr₅₁P₂₀Ta₁₉Cu₁₀", "nominal_atomic_percent": {"Cu": 10.0, "P": 20.0, "Ta": 19.0, "Zr": 51.0}, "how_its_cells_were_made": "The learned potential PET-MAD-S 1.6 cooled 6 melts of about 100 atoms (starting temperature 2600 to 2900 K) at 29 to 32 K/ps, with its pressure corrected to DFT's, to 45% of their starting temperature, and then to 300 K in a few ps. VASP, in r²SCAN at one k-point, without spin, then relaxed each glass's atoms and volume at 0 K. So fast a quench leaves more disorder than a real glass has, and the composition may really crystallise or unmix.", "cell": "Number 3 of 6. One cell's values scatter about the glass's.", "atoms_in_the_cell": {"Cu": 10, "P": 19, "Ta": 19, "Zr": 50}, "structure": {"method": "A learned potential's quench, relaxed in r²SCAN by VASP.", "cubic_cell_side_angstrom": 12.305, "positions_angstrom": {"Cu": [[7.19, 10.56, 10.2], [8.16, 10.12, 1.92], [8.24, 6.88, 2.34], [2.77, 2.78, 1.32], [4.14, 9.09, 8.49], [10.36, 7.45, 0.74], [6.58, 11.83, 4.31], [2.04, 7.93, 8.68], [11.94, 7.07, 7.12], [5.57, 8.76, 10.73]], "P": [[11.33, 2.2, 6.8], [4.91, 1.69, 10.38], [8.01, 2.79, 0.06], [3.07, 11.67, 6.77], [4.88, 4.85, 8.53], [0.0, 3.26, 2.95], [10.68, 6.15, 5.26], [6.4, 8.64, 1.84], [10.29, 0.29, 1.75], [1.69, 6.25, 6.87], [7.13, 6.83, 10.27], [1.01, 1.81, 11.54], [6.81, 6.99, 6.07], [2.03, 6.0, 11.97], [6.5, 0.25, 6.72], [10.89, 4.51, 10.39], [8.1, 3.55, 6.81], [10.67, 9.35, 11.01], [10.01, 0.61, 9.81]], "Ta": [[4.13, 0.83, 2.63], [11.7, 12.12, 8.02], [9.26, 11.41, 11.91], [2.14, 2.43, 4.07], [11.14, 10.24, 1.1], [8.15, 10.72, 6.54], [1.73, 10.68, 8.64], [4.7, 3.44, 3.26], [11.82, 9.05, 8.75], [3.29, 10.04, 10.82], [3.05, 5.22, 4.94], [10.94, 5.48, 2.8], [5.39, 2.35, 0.55], [4.21, 4.96, 0.81], [2.29, 11.83, 4.22], [0.48, 7.18, 4.51], [7.31, 5.61, 8.1], [9.49, 10.46, 9.01], [1.35, 1.16, 6.52]], "Zr": [[3.04, 3.59, 10.77], [8.39, 5.33, 4.74], [3.99, 6.64, 10.23], [5.0, 10.19, 6.0], [12.2, 2.52, 9.21], [8.25, 8.69, 11.93], [7.14, 4.18, 2.16], [0.5, 7.59, 1.66], [0.77, 5.65, 9.45], [5.68, 4.44, 5.83], [0.16, 10.15, 3.47], [2.13, 10.42, 1.22], [11.64, 1.06, 4.56], [9.81, 6.96, 9.79], [11.26, 10.21, 6.11], [9.78, 2.81, 2.49], [10.16, 8.36, 3.53], [6.84, 8.69, 8.29], [0.09, 11.54, 10.89], [2.86, 8.22, 3.62], [8.79, 3.21, 9.55], [4.3, 6.98, 6.88], [0.13, 4.19, 0.29], [9.28, 5.09, 0.17], [9.04, 1.07, 7.34], [2.74, 3.77, 7.43], [0.2, 4.2, 5.47], [5.09, 11.64, 8.89], [9.36, 7.84, 6.85], [4.36, 1.37, 5.67], [5.83, 10.85, 0.18], [10.36, 4.73, 7.62], [3.28, 0.45, 12.0], [9.38, 11.47, 3.89], [1.86, 5.24, 2.6], [6.0, 2.46, 8.13], [6.3, 4.23, 10.8], [0.63, 0.86, 1.74], [1.91, 9.2, 6.26], [10.51, 1.83, 11.99], [7.53, 0.69, 1.78], [6.33, 6.55, 0.36], [7.4, 0.88, 10.65], [0.91, 8.37, 11.17], [2.58, 1.03, 9.08], [5.38, 6.56, 3.47], [4.78, 10.34, 3.01], [7.29, 2.08, 4.68], [7.34, 8.95, 4.44], [3.77, 8.01, 0.73]]}}, "density": {"method": "The volume that VASP's r²SCAN gave after the learned potential's quench.", "known_error": "Against 31 measured amorphous metals it was 3% high on average, and its root-mean-square error in a change was 9%.", "g_per_cm3": 8.22}, "resistivity": {"method": "Calculated by the Kubo–Greenwood formula, in r²SCAN without spin, by our plane-wave PAW DFT code, at 500 eV on a shifted 3×3×3 mesh. The formula's delta function is broadened to a half-width of 0.1 eV at 1/e of its height. The conductivity is averaged over the axes. The structure is VASP's relaxed one, with no thermal motion, so the temperature enters only by the Fermi function. Spin–orbit coupling, localisation beyond the cell, and a real sample's impurities, voids and surfaces are left out.", "known_error": "It narrowly missed our bar on 93 measured amorphous metals with under 40% of Mn, Fe and Co. It was about 10% low on average, and the root-mean-square error of the logarithm was 26% (32% among films), against 53% for one constant. By a split made afterwards, the 71 that are based on transition metals give 21% against 28%, with 83% of clearly different pairs in the right order, where our bar is 85%. All ten that measure over 300 µΩ cm came out at 0.4 to 0.7 of that. Only one of the 93 held nitrogen, and none was a boride or phosphide of an early transition metal.", "at_300_k_microohm_cm": 178.0, "at_other_broadenings_microohm_cm": {"0.05 eV": 187.0, "0.2 eV": 175.0, "0.4 eV": 171.0}, "notes_on_the_results": {"cautions": ["Among the checked alloys that were calculated at 100 to 200 µΩ cm, one constant did as well as this method (22%), so a small difference from another such alloy may not be real."]}}, "density_of_states": {"method": "Our sums over the same levels, in r²SCAN without spin, by our plane-wave PAW DFT code, each broadened by exp(−x²/s²) with s = 0.15 eV, and counting both spins.", "known_error": "It wasn't checked against measurements. A measured Sommerfeld coefficient is larger than the bare one, by the electrons' coupling to vibrations and spins.", "at_the_fermi_level_per_ev_and_atom": 0.76}, "run_times": ["r²SCAN ground state and Kubo–Greenwood sums in our DFT code (98 atoms): 317 s on 16 vCPUs (AMD EPYC)."]}